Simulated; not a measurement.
{"formula": "TlCuBr2F", "space_group": "P4/mmm", "property": "magnetic ground state among collinear orders", "method": {"name": "r²SCAN", "program": "dft", "known_error": "On oxides and halides that come out as metals without a U in our tests, it told rightly whether a magnet has a net moment or is an antiferromagnet in 25 of 44, and gave moments to 32 of 38 that have no magnetic order. Its competing phases and elements may have used any of our builds. Put on one zero, their energies agreed within 0.13 meV per atom in nine of ten, but about one magnetic run in fifty ended in another state."}, "notes": ["The moments are spins alone, and a site's is that within a sphere whose radius is about 0.4 of its atom's shortest bond.", "The values with spin–orbit coupling rest on a further run, with no atom moved and the spins started along c. All the others leave it out.", "r²SCAN binds monovalent Cu in halides too weakly against divalent Cu and the metal, by 0.3 to 0.5 eV for each Cu atom in our tests against measurement. So it makes the real CuCl, CuBr and CuI unstable, and halides with less Cu too stable.", "Without a U, r²SCAN can turn an insulating oxide or halide with moments into a metal.", "r²SCAN can give a metal moments that are too large, or that the real one lacks, and can choose the wrong order."], "caution": "Some of these results are doubtful; see the notes after them.", "structure": {"cell": {"a": 5.356, "c": 3.859}, "sites": [["Tl", "1a", 0, 0, 0], ["Cu", "1d", 0.5, 0.5, 0.5], ["Br", "2e", 0, 0.5, 0.5], ["F", "1c", 0.5, 0.5, 0]], "relaxed_in": "r²SCAN", "starting_structure": "a calculated one from the Alexandria database"}, "values": {"magnetic_order": "antiferromagnetic", "kind_of_order_is_decided_in_this_method": true, "net_moment_μB_per_formula_unit": 0.0, "site_moments_μB": {"Cu": [0.54, -0.54], "Br": [0.07, -0.07]}, "with_spin_orbit": {"sizes_of_spin_moments_μB": {"Cu": 0.53}}, "without_it_on_the_same_k_points": {"sizes_of_spin_moments_μB": {"Cu": 0.54}}, "list_of_orders": [{"order": "the ground state's order (spins opposed in all of the Cu–Cu pairs at 3.89 Å and none at 5.34 Å)", "energy_meV_per_magnetic_atom": -41}, {"order": "spins opposed in all of the Cu–Cu pairs at 3.89 Å and half at 5.34 Å", "energy_meV_per_magnetic_atom": -4.5}, {"order": "spins opposed in all of the Cu–Cu pairs at 3.89 Å and all at 5.34 Å (0.4 μB on Cu)", "energy_meV_per_magnetic_atom": -3.8}, {"order": "parallel spins", "energy_meV_per_magnetic_atom": 0}]}, "ground_state": {"method": "r²SCAN", "program": "dft", "energy_above_hull_meV_per_atom": 60}, "notes_on_the_results": {"notes": ["By their coarse meshes of k-points, the list's energies can be several meV off.", "Spins are opposed in all of the Cu–Cu pairs at 3.86 Å and in none at 5.36 Å. The spins form alternating (001) layers, 3.9 Å apart. The pairs that Br or F bridges at over 140° are Cu–F–Cu at 3.86 Å (180°), all opposed; and Cu–Br–Cu at 5.36 Å (180°), all parallel.", "This is the lowest state found from seven collinear starts. The list's distances and energies, per Cu, are from rougher runs with fewer k-points, on the structure relaxed from parallel spins. With the two compared states relaxed and with the full k-points, this state lies 47 meV per Cu below parallel spins. The list leaves out further states, from +2.8 up."]}}